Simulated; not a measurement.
{"formula": "BiAlSCl4", "space_group": "I-4", "property": "refractive index and optical absorption", "method": {"name": "r²SCAN with spin–orbit coupling, by independent particles, with the shift that would give HSE06's gap without the coupling, and without excitons, local fields or phonons", "program": "dft", "known_error": "In our tests it missed 15 measured gaps of compounds of Tl, Pb or Bi by 0.4 eV on average, mostly too low, and eight refractive indices were 4% too high."}, "notes": ["Each transition is smeared by 0.1 eV, which limits how well an onset is placed.", "The onsets rest on HSE06's gap, which is too narrow in such crystals, and leave out excitons, which lower a real edge and so take back much of that error, or reverse it. In our two tests, that gap lay 0.3 and 0.4 eV above the measured edge of absorption.", "The remaining notes are on the crystal's structure and ground state.", "Without spin–orbit coupling, the gap in r²SCAN+rVV10 of a compound of Pb, Bi or Po can be far wider than the real one, as it is in PbTe and Bi₂Te₃.", "With spin–orbit coupling a gap in r²SCAN+rVV10 is usually too narrow, so it needn't be nearer the real one than the gap without."], "structure": {"cell": {"a": 11.78, "c": 11.016}, "sites": [["Bi", "8g", 0.0621, 0.1557, 0.1186], ["Al", "8g", 0.0712, 0.3036, 0.4649], ["S", "8g", 0.055, 0.141, 0.8741], ["Cl", "8g", 0.052, 0.1352, 0.3868], ["Cl", "8g", 0.0886, 0.6321, 0.5211], ["Cl", "8g", 0.106, 0.6537, 0.1809], ["Cl", "8g", 0.1807, 0.3027, 0.6213]], "relaxed_in": "r²SCAN+rVV10", "starting_structure": "a measured one from the Crystallography Open Database"}, "values": {"refractive_index_at_long_wavelengths": 2.08, "electronic_permittivity": 4.32, "refractive_index_at_589_nm": 2.19, "refractive_index_at_589_nm_by_polarisation": {"across c": 2.18, "along c": 2.21}, "birefringence_at_long_wavelengths": 0.019, "birefringence_at_589_nm": 0.028, "abbe_number": null, "onset_of_direct_absorption_at_1_per_μm_eV": 2.91, "onset_above_band_gap_eV": 0.27, "onset_of_direct_absorption_at_10_per_μm_eV": 3.52, "direct_absorption_at_589_nm_per_μm": 0, "efficiency_of_an_ideal_solar_cell_0.5_μm_thick_by_direct_absorption_percent": 5.9}, "ground_state": {"method": "r²SCAN+rVV10", "program": "dft", "energy_above_hull_meV_per_atom": 6, "magnetic_order": "none"}, "notes_on_the_results": {"notes": ["Every transition is moved up by 0.52 eV, which without the coupling would make the least direct gap 3.78 eV, as in HSE06. The coupling narrows r²SCAN's least direct gap by 1.10 eV, to 2.17 eV, which the shift makes 2.69 eV. It narrows r²SCAN's band gap by 1.13 eV, and the same change turns the 3.78 eV in HSE06 into 2.64 eV.", "Some polarisation reaches 1 per μm at 2.86 eV, and at 2.95 eV all of them do, a spread of 0.10 eV. By axis, it is first reached at 2.95 eV across c and 2.86 eV along c.", "Up to 10 eV, the mean ε₂, smoothed by 0.1 eV, has peaks of 4.4 at 4.6 eV and 6.6 at 6.3 eV.", "The mean index rises by 0.1115 from 656 to 486 nm, for an Abbe number of 10.7, which doesn't count, since the crystal absorbs at or near those wavelengths.", "Sunlight (AM1.5G) offers 4.6 mA/cm² above the band gap of 2.64 eV, of which a film 500 nm thick on a mirror, with no reflection at its front, absorbs 2.8. With only the radiative loss of a perfect absorber with that gap, a film's efficiency would be 5.9%.", "Without the coupling, by the same functional and shift, absorption would reach 1 per μm at 3.87 eV, which is 0.09 eV above its band gap of 3.78 eV; the index at 589 nm would be 2.12; the Abbe number would be 17.3; a film's efficiency would be 0.2%."]}, "run_times": {"this_property": ["r²SCAN single point (28 atoms, 16 k-points): 29 s on 4 vCPUs (Intel Xeon).", "r²SCAN single point (28 atoms, 4×4×4 k-mesh): 23 s on 16 vCPUs (Intel Xeon).", "r²SCAN single point with band energies, 2 runs (28 atoms, 16 k-points): 33 s (bands at 33 k-points) and 36 s (bands at 29 k-points) on 16 vCPUs (Intel Xeon).", "HSE06 single point with band energies (28 atoms, 2×2×2 k-mesh, bands at 2 k-points): 51 s on 16 vCPUs (Intel Xeon).", "r²SCAN+SOC single point with band energies (28 atoms, 16 k-points, with a search for the band edges over many further k-points): 93 s on 16 vCPUs (Intel Xeon).", "r²SCAN+SOC single point with independent-particle optics (28 atoms, 3×3×3 k-mesh, 9×9×9 k-mesh for the optics, 480 bands): 37 min on 16 vCPUs (Intel Xeon).", "r²SCAN single point with independent-particle optics (28 atoms, 3×3×3 k-mesh, 9×9×9 k-mesh for the optics, 240 bands): 6.7 min on 16 vCPUs (Intel Xeon).", "r²SCAN single point with independent-particle optics (28 atoms, 3×3×3 k-mesh, 240 bands, k·p interpolation between the k-points): 3.2 min on 4 vCPUs (Intel Xeon).", "Together these used 13 vCPU-hours."]}}